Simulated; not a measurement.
{"material": "amorphous SiO₂/largely crystalline HfO₂ with an oxide layer of 50% Ga and 50% Sc", "family": "dipole layers between amorphous silica and largely crystalline hafnia", "design": {"dopant": "Ga", "codopant": "Sc", "share": 50}, "added_cations_1e14_per_cm2": {"Ga": 3.63, "Sc": 3.63}, "method": "Learned potentials made this structure. NEP89 quenched the two films, and PET-MAD relaxed them, and then, with every mass set to 25 u, melted the middle of the stack at 5000 K, held it at 3200 K for 4.5 ps, cooled it to 1400 K in 9 ps and then to 100 K, and relaxed it. r²SCAN at 500 eV (PAW, Γ point, dipole correction) then relaxed it for up to 12 steps, towards 0.12 eV/Å. Atoms tagged 0 stayed where the potentials put them, and those tagged 2 moved as one body. The undoped stacks' and crystalline oxides' values were calculated beforehand in the DFT code, with the same PAW files. A threshold shift is the vacuum step of a blank, which is the same stack with a layer of HfO₂, less this stack's.", "check_against_measurements": "This method missed its check: for six elements, differences between mean shifts were 0.32 V off, where 0.25 was allowed and predicting no change gives 0.44. That supports a large change's direction, and not its size. The other quantities are unchecked. No measured shift was compared for Ga. Measured with Sc alone, in other stacks: −0.05 V for a whole film of its oxide, with fixed charge taken out (Adachi et al., ECS Transactions 11(4), 157, 2007).", "limits": "There is no silicon channel, gate metal or fixed charge, and the layer was put at the interface by hand. The potentials have no explicit long-range electrostatics. PET-MAD's energies favour large dipoles more than r²SCAN's do, so it probably exaggerates differences between layers. The slab's free faces can set its gap. The melt's height is fixed by an assumed volume for each oxide, which the added thickness mostly repeats.", "note": "This is one small glass. Its step scatters from glass to glass by 0.6 to 1.2 V, depending on the layer, so only the mean of many is a prediction. A state's shares are as the DFT code divides it among the atoms, and another division would give other shares.", "zero_of_the_shifts": "The blank only adds HfO₂ to HfO₂, which should shift nothing, yet its vacuum step lies 0.26 ± 0.05 V from that of the stack with no layer, for an unknown cause. So the zero of these shifts is unsure by about that much, and those from the blank were mostly more negative than the measured ones. This layer's mean shift is negative from the blank and positive from the stack with no layer, so the calculation doesn't show which way it moves a threshold.", "threshold_shift_of_all_cells_V": {"mean": -0.052, "standard_error": 0.061, "cells": 126, "mean_from_the_stack_with_no_layer": 0.207}, "r2SCAN": {"vacuum_step_hafnia_less_silica_eV": -1.979, "slab_gap_eV": 3.986, "highest_filled_state_shares": {"O": 0.94, "Si": 0.04, "Hf": 0.0, "Sc": 0.02, "Ga": 0.0}, "lowest_empty_state_shares": {"O": 0.45, "Si": 0.01, "Hf": 0.34, "Sc": 0.08, "Ga": 0.11}, "threshold_shift_V": 1.013, "largest_force_left_eV_per_angstrom": 0.498, "dopants": {"Ga": {"effective_coordination_number": 4.1, "oxygen_bond_angstrom": 1.882, "share_of_its_oxygens_on_Si": 0.36, "share_of_its_oxygens_on_Hf": 0.57}, "Sc": {"effective_coordination_number": 5.71, "oxygen_bond_angstrom": 2.131, "share_of_its_oxygens_on_Si": 0.37, "share_of_its_oxygens_on_Hf": 0.74}}, "Si_O_Si_bridges": 42, "oxygens_on_one_Si": 13, "O_O_bonds": 0}, "HSE06_on_that_structure": {"vacuum_step_hafnia_less_silica_eV": -2.074, "slab_gap_eV": 5.161}, "structure_from_the_learned_potentials": {"cell_angstrom": [10.5, 10.5, 28.0], "elements": "O Si Si Si O O O Si O O O O O O O Si O O Si Si O O Si O O Si O O Si O Si O Si O Si O O O Si O O O O O Si Si O O O Si O O O O Si O O Si O O O O O Si O Si O Si Si Si O O O O Hf O O O Hf Hf O Hf O Hf Hf O O Hf O O O O Hf O O O O Hf Hf O O O Hf O O Hf O O O O Hf O Hf Hf O O Hf Hf Hf O O O O O O O O O Hf O O Hf Hf Hf Hf O O O O Hf O O O O Sc O O O O O Sc Sc Ga Ga O O O O O O Ga Ga Sc O", "tags": "00010101100101010011101101110001011110000001000010010101011110101100010112121211111222221212111212222222112122211212121121221211112122121122211111111111111111111111", "positions_angstrom": [[7.743, 0.365, 5.338], [9.655, 6.299, 7.957], [7.18, 1.645, 6.213], [5.137, 4.086, 13.129], [1.966, 5.513, 5.54], [2.457, 3.363, 9.437], [10.245, 7.582, 7.172], [2.113, 9.605, 10.114], [2.268, 0.692, 10.471], [6.762, 8.245, 5.143], [7.498, 1.3, 7.791], [0.702, 8.942, 10.633], [8.402, 5.485, 7.306], [2.628, 7.224, 13.047], [0.429, 5.288, 7.878], [7.384, 0.061, 14.032], [3.124, 0.401, 6.564], [3.268, 7.054, 7.302], [10.001, 8.891, 11.72], [4.693, 6.064, 15.766], [4.818, 4.943, 11.752], [9.973, 4.476, 5.586], [5.317, 6.259, 10.957], [5.084, 7.456, 12.095], [5.882, 6.712, 7.131], [8.488, 6.26, 10.834], [7.208, 10.312, 9.936], [8.024, 2.202, 10.976], [1.796, 0.036, 7.434], [5.55, 1.588, 6.014], [4.544, 6.226, 7.889], [9.071, 7.553, 11.64], [3.195, 3.532, 7.981], [9.226, 6.587, 9.443], [8.084, 3.432, 12.079], [8.683, 4.696, 11.22], [6.644, 3.554, 12.818], [1.057, 1.199, 8.329], [6.973, 10.341, 8.34], [4.412, 6.795, 5.004], [4.245, 4.676, 7.506], [9.366, 8.758, 5.152], [4.045, 2.17, 8.089], [5.138, 5.209, 14.409], [7.913, 9.271, 5.732], [8.308, 4.665, 5.909], [7.144, 5.593, 5.105], [2.264, 9.379, 8.48], [1.138, 2.347, 13.982], [2.872, 6.86, 5.724], [5.365, 10.351, 7.982], [4.604, 6.398, 9.511], [7.734, 9.245, 7.381], [4.063, 9.399, 13.52], [6.051, 6.814, 5.519], [0.568, 2.625, 10.93], [7.751, 3.126, 5.883], [7.853, 0.614, 11.211], [9.201, 10.284, 11.559], [0.07, 8.71, 13.253], [7.692, 8.955, 13.805], [1.903, 3.441, 6.969], [6.889, 6.423, 10.695], [0.908, 4.65, 6.446], [0.358, 5.22, 13.254], [3.666, 8.282, 12.434], [0.64, 10.018, 6.463], [0.274, 8.526, 5.972], [4.538, 0.976, 7.132], [1.546, 2.017, 9.789], [1.712, 7.989, 5.334], [6.948, 0.58, 12.573], [7.958, 7.302, 15.608], [2.22, 5.73, 21.175], [10.089, 2.088, 18.844], [10.193, 2.235, 20.968], [4.098, 2.914, 13.394], [2.22, 9.231, 21.178], [4.756, 2.28, 18.88], [4.702, 5.633, 18.895], [6.117, 2.215, 17.438], [9.887, 5.612, 18.904], [5.121, 7.57, 15.258], [3.686, 9.229, 22.575], [6.35, 0.486, 21.473], [7.466, 2.238, 21.176], [4.938, 5.736, 20.991], [6.35, 7.484, 21.474], [3.532, 8.992, 17.076], [4.981, 0.483, 22.948], [8.842, 3.795, 19.008], [7.796, 3.986, 22.992], [10.079, 9.322, 18.857], [3.552, 3.984, 18.652], [0.819, 3.896, 19.233], [7.463, 9.236, 21.178], [6.114, 9.246, 17.343], [3.686, 2.229, 22.575], [8.943, 2.235, 22.556], [10.235, 7.485, 22.923], [7.795, 0.488, 22.991], [10.191, 5.734, 20.968], [3.685, 5.73, 22.573], [4.938, 9.235, 20.992], [8.909, 7.553, 19.034], [4.55, 9.655, 15.41], [2.538, 7.479, 22.991], [0.986, 9.365, 17.244], [2.538, 3.98, 22.991], [4.981, 7.481, 22.948], [1.106, 0.48, 21.456], [6.1, 7.432, 19.242], [2.066, 7.566, 17.63], [1.106, 3.98, 21.453], [3.582, 0.635, 18.506], [2.538, 0.479, 22.996], [7.522, 3.748, 17.438], [8.943, 5.734, 22.556], [1.737, 3.999, 17.183], [0.904, 5.892, 17.61], [10.236, 3.981, 22.924], [8.757, 9.232, 17.083], [10.234, 0.484, 22.924], [4.981, 3.983, 22.949], [0.935, 7.701, 19.34], [4.939, 2.236, 20.992], [5.999, 0.442, 19.349], [8.381, 5.678, 17.486], [4.736, 9.236, 18.816], [0.131, 4.084, 15.944], [2.221, 2.228, 21.177], [7.479, 7.539, 17.627], [1.105, 7.481, 21.453], [8.942, 9.234, 22.556], [9.316, 8.755, 15.128], [7.465, 5.735, 21.176], [9.217, 3.047, 13.195], [8.758, 2.023, 17.172], [7.796, 7.484, 22.99], [6.35, 3.985, 21.474], [10.191, 9.234, 20.968], [3.233, 6.104, 16.492], [0.846, 0.444, 19.375], [8.832, 0.427, 14.731], [9.671, 2.458, 15.24], [3.097, 0.622, 15.592], [3.566, 7.37, 18.988], [3.255, 8.847, 10.974], [6.079, 4.075, 19.302], [8.796, 0.418, 19.106], [7.362, 0.483, 17.684], [9.207, 5.454, 15.007], [0.946, 6.921, 13.566], [2.87, 2.298, 14.625], [5.722, 5.685, 17.041], [1.028, 1.97, 17.285], [7.986, 5.881, 13.498], [3.162, 3.383, 16.043], [0.108, 7.181, 15.237], [6.208, 0.267, 15.121], [2.144, 0.43, 17.284], [0.506, 3.423, 12.599], [6.704, 7.155, 13.834], [8.068, 3.831, 15.535]]}, "structure_after_r2SCAN": {"cell_angstrom": [10.5, 10.5, 28.0], "elements": "O Si Si Si O O O Si O O O O O O O Si O O Si Si O O Si O O Si O O Si O Si O Si O Si O O O Si O O O O O Si Si O O O Si O O O O Si O O Si O O O O O Si O Si O Si Si Si O O O O Hf O O O Hf Hf O Hf O Hf Hf O O Hf O O O O Hf O O O O Hf Hf O O O Hf O O Hf O O O O Hf O Hf Hf O O Hf Hf Hf O O O O O O O O O Hf O O Hf Hf Hf Hf O O O O Hf O O O O Sc O O O O O Sc Sc Ga Ga O O O O O O Ga Ga Sc O", "tags": "00010101100101010011101101110001011110000001000010010101011110101100010112121211111222221212111212222222112122211212121121221211112122121122211111111111111111111111", "positions_angstrom": [[7.743, 0.365, 5.338], [9.655, 6.299, 7.957], [7.18, 1.645, 6.213], [5.312, 3.968, 12.791], [1.966, 5.513, 5.54], [2.485, 3.343, 9.447], [10.245, 7.582, 7.172], [2.182, 9.571, 10.082], [2.29, 0.654, 10.463], [6.762, 8.245, 5.143], [7.498, 1.3, 7.791], [0.822, 8.803, 10.568], [8.402, 5.485, 7.306], [2.947, 7.293, 12.95], [0.429, 5.288, 7.878], [7.654, 0.057, 13.894], [3.124, 0.401, 6.564], [3.268, 7.054, 7.302], [10.032, 8.835, 11.534], [4.8, 6.034, 15.255], [4.843, 4.825, 11.476], [9.973, 4.476, 5.586], [5.433, 6.135, 10.756], [5.337, 7.37, 11.874], [5.882, 6.712, 7.131], [8.514, 6.175, 10.869], [7.268, 10.225, 9.915], [8.241, 2.104, 10.721], [1.796, 0.036, 7.434], [5.55, 1.588, 6.014], [4.544, 6.226, 7.889], [8.824, 7.775, 11.387], [3.195, 3.532, 7.981], [9.339, 6.567, 9.478], [8.274, 3.378, 11.731], [8.91, 4.556, 10.828], [6.808, 3.492, 12.413], [1.057, 1.199, 8.329], [6.973, 10.341, 8.34], [4.412, 6.795, 5.004], [4.245, 4.676, 7.506], [9.366, 8.758, 5.152], [4.045, 2.17, 8.089], [5.335, 5.098, 14.024], [7.913, 9.271, 5.732], [8.308, 4.665, 5.909], [7.144, 5.593, 5.105], [2.264, 9.379, 8.48], [1.322, 2.441, 13.748], [2.872, 6.86, 5.724], [5.365, 10.351, 7.982], [4.541, 6.455, 9.473], [7.734, 9.245, 7.381], [4.518, 9.448, 13.142], [6.051, 6.814, 5.519], [0.556, 2.568, 10.816], [7.751, 3.126, 5.883], [8.027, 0.565, 11.08], [9.422, 10.327, 11.435], [0.14, 8.496, 13.038], [7.917, 8.97, 13.718], [1.903, 3.441, 6.969], [6.956, 6.146, 10.339], [0.908, 4.65, 6.446], [0.524, 5.304, 12.953], [3.97, 8.276, 12.197], [0.64, 10.018, 6.463], [0.274, 8.526, 5.972], [4.538, 0.976, 7.132], [1.585, 1.974, 9.738], [1.712, 7.989, 5.334], [7.182, 0.616, 12.472], [8.446, 7.019, 15.095], [2.226, 5.595, 20.601], [10.029, 1.913, 18.308], [10.199, 2.1, 20.395], [4.311, 2.783, 13.129], [2.227, 9.095, 20.604], [4.67, 2.209, 18.278], [4.687, 5.579, 18.37], [6.051, 2.099, 16.896], [9.842, 5.4, 18.359], [5.356, 7.52, 14.801], [3.692, 9.094, 22.002], [6.357, 0.351, 20.9], [7.472, 2.102, 20.602], [4.944, 5.6, 20.418], [6.357, 7.349, 20.9], [3.354, 8.944, 16.51], [4.987, 0.348, 22.374], [8.823, 3.618, 18.538], [7.803, 3.851, 22.418], [10.012, 9.2, 18.32], [3.494, 3.955, 18.272], [0.82, 3.626, 18.695], [7.469, 9.1, 20.605], [5.945, 9.096, 16.853], [3.692, 2.094, 22.002], [8.949, 2.099, 21.982], [10.242, 7.349, 22.349], [7.801, 0.352, 22.417], [10.198, 5.598, 20.395], [3.691, 5.594, 22.0], [4.944, 9.1, 20.418], [8.967, 7.367, 18.473], [4.721, 9.631, 15.076], [2.544, 7.344, 22.418], [0.677, 9.4, 16.479], [2.544, 3.844, 22.418], [4.988, 7.346, 22.375], [1.113, 0.344, 20.883], [6.156, 7.286, 18.737], [1.945, 7.45, 16.867], [1.112, 3.844, 20.88], [3.509, 0.511, 17.96], [2.544, 0.344, 22.423], [7.472, 3.602, 16.963], [8.949, 5.598, 21.982], [1.774, 3.831, 16.811], [1.088, 5.697, 17.382], [10.243, 3.846, 22.35], [8.555, 9.098, 16.666], [10.24, 0.349, 22.35], [4.988, 3.848, 22.376], [1.032, 7.82, 18.658], [4.945, 2.101, 20.419], [5.934, 0.335, 18.794], [8.259, 5.501, 17.116], [4.583, 9.13, 18.309], [0.133, 4.129, 15.611], [2.227, 2.093, 20.604], [7.46, 7.341, 17.108], [1.112, 7.345, 20.88], [8.948, 9.098, 21.982], [9.708, 8.731, 14.957], [7.471, 5.6, 20.603], [9.372, 3.209, 12.982], [8.694, 1.916, 16.683], [7.802, 7.349, 22.417], [6.357, 3.85, 20.901], [10.198, 9.099, 20.395], [3.288, 6.01, 15.835], [0.852, 0.306, 18.774], [9.161, 0.382, 14.47], [9.86, 2.365, 14.96], [3.153, 0.478, 15.081], [3.59, 7.263, 18.342], [3.422, 8.831, 10.804], [6.06, 3.924, 18.734], [8.754, 0.305, 18.62], [7.265, 0.354, 17.179], [9.264, 5.194, 14.309], [1.268, 6.911, 13.389], [3.065, 2.207, 14.318], [5.765, 5.668, 16.566], [0.912, 1.83, 16.637], [8.138, 5.917, 12.663], [3.348, 3.026, 15.933], [0.73, 7.258, 15.143], [6.473, 0.263, 14.985], [2.079, 0.292, 16.7], [0.673, 3.48, 12.364], [6.982, 7.258, 13.404], [8.077, 3.791, 15.071]]}, "run_times": ["melt and quench of 2 cells with the learned potential PET-MAD, 64 runs (164 atoms): 2,582 to 6,351 s each on 4 vCPUs (AMD EPYC, Intel Xeon).", "r²SCAN relaxation, 127 runs (164 atoms): 113 to 1,102 s each on 16 vCPUs (AMD EPYC, Intel Xeon).", "HSE06 single point, 4 runs (164 atoms): 692 to 893 s each on 16 vCPUs (AMD EPYC, Intel Xeon)."]}